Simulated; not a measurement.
{"formula": "TiV4Fe", "space_group": "C2/m", "property": "plasma frequency and Fermi velocity", "method": {"name": "r²SCAN", "program": "The DFT code and BoltzTraP2 26.3.1", "known_error": "In our tests on 28 metals, its plasma frequencies missed the measured ones by 13% in the median and were mostly too high, most of all in the magnets Fe and FeSn, at 1.7 and 2.6 times the measured."}, "notes": ["BoltzTraP2 interpolated the bands from 2508 irreducible k-points. The sums over the Fermi surface are at 300 K, without spin–orbit coupling. The plasma frequency is Drude's, unscreened. All electrons are taken to have one mean free path λ, which isn't calculated. Correlations that make electrons heavier are left out.", "These are the figures of the magnetic order that is given, and can change much with that order.", "The remaining notes are on the crystal's structure and ground state.", "r²SCAN puts the magnetic metals Cr, Fe and Co too low in energy beside many of their compounds, so one that has been made can seem unstable, most of all where that element is among its competing phases.", "r²SCAN can give a metal moments that are too large, or that the real one lacks, and can choose the wrong order."], "values": {"plasma_frequency_eV": 3.25, "rms_fermi_velocity_1e5_m_per_s": 2.81, "resistivity_times_mean_free_path_1e-16_ohm_m2": 14.4, "lowest_plasma_frequency_eV": 3.18, "highest_plasma_frequency_eV": 3.34, "resistivity_times_mean_free_path_along_best_axis_1e-16_ohm_m2": 13.5, "resistivity_times_mean_free_path_along_worst_axis_1e-16_ohm_m2": 15.8}, "structure": {"cell": {"a": 9.029, "b": 4.228, "c": 5.241, "beta": 125.16}, "sites": [["Ti", "2a", 0, 0, 0], ["V", "4i", 0.3209, 0, 0.6516], ["V", "4i", 0.3432, 0, 0.1725], ["Fe", "2c", 0, 0, 0.5]], "relaxed_in": "r²SCAN", "starting_structure": "a calculated one from the Alexandria database"}, "ground_state": {"method": "r²SCAN", "program": "dft", "energy_above_hull_meV_per_atom": 61, "magnetic_order": "antiferromagnetic"}, "notes_on_the_results": {"notes": ["The plasma frequency is 3.34 eV at 4° from [10−1], 3.23 along b and 3.18 at 23° from the normal to the ab plane, with a root mean square of 3.25. On their own k-mesh, these sums have 0.70 states per eV and atom at the Fermi level.", "The resistivity times λ is 13.5 × 10⁻¹⁶ Ω m² at 7° from c, 14.2 along b and 15.8 at 7° from the normal to the bc plane, with a harmonic mean of 14.4."]}, "run_times": {"this_property": ["r²SCAN single point with band energies, 12 runs (12 atoms, 540 k-points, spin-polarised): from 24 s (bands at 130 k-points) to 49 s (bands at 501 k-points) on 16 vCPUs (AMD EPYC), summing to 7.9 min.", "BoltzTraP2, band interpolation and Boltzmann transport, 4 runs (12 atoms, 22 bands): from 6 s (130 irreducible k-points) to 40 s (2,508 irreducible k-points) on 4 vCPUs (AMD EPYC), summing to 61 s.", "Together these used 2.2 vCPU-hours."]}}